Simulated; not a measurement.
{"property": "migration barrier, by several methods", "host": "GeO2", "host_structure": "α-quartz", "defect": "interstitial Ni", "charge": 2, "unpaired_electrons": 2, "definition": "The highest point of the lowest path that was found on which the guest can travel without end in at least one direction, counted from the defect's lowest form (a form is a relaxed local minimum), at a fixed charge and spin. As for diffusion in equilibrium, the path needn't pass through that form, though a guest that starts there has to get out of it first. The guest may take a host atom's site while that atom stays beside it (within 3.3 Å for the lowest form, unless the path has a lower one, and about 4.7 Å on the way, or 0.3 Å more in the larger cell). It leaves out the energy to form the defect, and any trapping at others. That path is r²SCAN's, for travel along [0 0 1]. A rough first look in r²SCAN tried the charges +2, +1 and 0. This one was taken as the lowest of those over part of the gap. It needn't be the stable one at a given Fermi level.", "in_every_method": "The structures are r²SCAN's, in fixed supercells on the host's r²SCAN lattice, and the other methods' values are at those. A method shares the doubts of those that it builds on. There is no zero-point, thermal or spin–orbit term, and the two functionals have no added dispersion term. The number of unpaired electrons is held. A charged cell has a uniform background, and no correction, which would nearly cancel in a barrier.", "check_against_measurements": "The only measured barriers of interstitials in oxides were of H, Li and He in TiO₂, SnO₂ and In₂O₃. The methods agreed far better with each other than with those. The search can miss a lower form or path, which no later method would mend, and a measured barrier can include trapping or be along a harder direction.", "methods": [{"method": "r²SCAN", "program": "dft", "how": "Plane-wave PAW DFT, on the host's r²SCAN lattice, with the supercell fixed and all atoms free. Forms were relaxed from many starts and joined by climbing-image elastic bands, in r²SCAN at 420 eV, in 72 sites with one mean-value k-point. The search then went on from its low forms and hops in 243 sites with the Γ point. In all it took 120 relaxations and 74 bands in r²SCAN. r²SCAN's barrier is from single points on the deciding structures, at 520 eV with one mean-value k-point. Those runs were made earlier, and aren't among the times below.", "known_error": "It missed 5 measured barriers in oxides by 0.42 eV on average (at worst 1.16 too low).", "barrier_eV": 0.16}, {"method": "HSE06", "program": "dft", "how": "r²SCAN's value, plus the change from r²SCAN to HSE06 in self-consistent single points, in 72 sites at 520 eV with one mean-value k-point.", "known_error": "It missed 5 measured barriers in oxides by 0.44 eV on average (at worst 1.17 too low).", "barrier_eV": 0.13}, {"method": "RPA+ on r²SCAN's orbitals", "program": "dft", "how": "r²SCAN's value, plus the change from r²SCAN to exact exchange with random-phase correlation and a local short-range correction, evaluated once on r²SCAN's orbitals. That is for the whole cell of 72 sites at 500 eV, without the cores' correlation, at the one k-point (½, ½, 0).", "known_error": "It missed 5 measured barriers in oxides by 0.47 eV on average (at worst 1.16 too low). Another k-point moved its change by up to 0.24 eV in a test with a small gap, and by 0.03 or less in four others.", "barrier_eV": 0.13, "each_run_with_its_scf": ["24.3 minutes on 32 vCPUs, with 25 GiB", "21.1 minutes on 32 vCPUs, with 25 GiB"]}, {"method": "RPA+ on HSE06's orbitals", "program": "dft", "how": "HSE06's value, plus the change from HSE06 to exact exchange with random-phase correlation and a local short-range correction, evaluated once on HSE06's orbitals. That is for the whole cell of 72 sites at 500 eV, without the cores' correlation, at the one k-point (½, ½, 0).", "known_error": "It missed 5 measured barriers in oxides by 0.47 eV on average (at worst 1.16 too low). Other k-points moved its change by up to 0.05 eV in five hops in Si and Ge.", "barrier_eV": 0.13, "each_run_with_its_scf": ["24.5 minutes on 32 vCPUs, with 31 GiB", "24.7 minutes on 32 vCPUs, with 31 GiB"]}, {"method": "CCSD(T) embedded in RPA+", "program": "dft", "how": "The value in RPA+ on HSE06's orbitals, plus the change when coupled cluster with singles, doubles and perturbative triples replaces it for a region around the defect, in the same cell and at the same k-point. It keeps about 8 to 11 virtual natural orbitals for each occupied one, with an MP2 correction for more. The rest of the crystal stays in RPA+.", "known_error": "It missed 5 measured barriers in oxides by 0.46 eV on average (at worst 1.13 too low). A larger region or more virtual orbitals moved it by up to 0.03 eV in five simple closed-shell hops.", "why_null": "It wasn't run, since a region of whole shells, with all the nearest neighbours of the atoms that change, would have over about 33 occupied orbitals, the limit that was set for these machines' memory.", "barrier_eV": null}], "structures": {"about": "r²SCAN's places in the smaller cell, in Å, of the atoms near the change, at the minimum and then at the saddle, where like atoms are paired by nearness. The saddle needn't lie beside the minimum, so the arrows needn't show a single hop, and an atom's periodic image may be nearer to the guest than the place that is shown.", "unit_cell_ang": [[4.986, 0.0, 0.0], [-2.493, 4.318, 0.0], [0.0, 0.0, 5.677]], "supercell_ang": [[9.973, 0.0, 0.0], [-4.986, 8.637, 0.0], [0.0, 0.0, 11.354]], "atoms": ["Ni 0.00 0.00 0.00 → -1.67 0.00 0.00", "O -1.00 1.75 -0.45 → -1.15 1.83 -0.34", "O -0.99 -1.75 0.45 → -1.15 -1.83 0.34", "O -3.25 -0.39 1.45 → -3.12 -0.55 1.38", "O -3.24 0.38 -1.45 → -3.12 0.56 -1.38", "O 1.54 0.63 -1.29 → 1.69 0.41 -1.44", "O 1.54 -0.63 1.29 → 1.69 -0.40 1.44", "O -0.19 1.10 1.89 → -0.39 1.15 2.15", "O -0.19 -1.10 -1.89 → -0.39 -1.14 -2.15", "Ge -2.69 1.96 -0.98 → -2.75 2.29 -1.04", "Ge -2.69 -1.96 0.98 → -2.75 -2.28 1.04", "Ge -0.12 -2.58 -0.90 → -0.10 -2.45 -1.01", "Ge -0.12 2.58 0.90 → -0.10 2.46 1.01", "Ge 0.79 0.05 -2.82 → 0.71 0.06 -2.85", "Ge 0.79 -0.05 2.82 → 0.71 -0.05 2.85", "O 1.51 -2.88 -0.38 → 1.50 -2.62 -0.41", "O 1.50 2.88 0.39 → 1.50 2.63 0.42"]}, "run_times": ["r²SCAN single point, in the DFT code, 2 runs (73 atoms): 16 to 18 s each on 16 vCPUs (AMD EPYC).", "HSE06 single point, in the DFT code, 2 runs (73 atoms): 103 to 105 s each on 16 vCPUs (AMD EPYC, Intel Xeon).", "RPA+ single point on r²SCAN's orbitals, in the DFT code, 2 runs (73 atoms): 1,270 to 1,459 s each on 32 vCPUs (AMD EPYC).", "RPA+ single point on HSE06's orbitals, in the DFT code, 2 runs (73 atoms): 1,469 to 1,482 s each on 32 vCPUs (AMD EPYC)."]}